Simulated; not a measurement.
{"material": "amorphous SiO₂/largely crystalline HfO₂ with an oxide layer of 75% Ti and 25% Nb", "family": "dipole layers between amorphous silica and largely crystalline hafnia", "design": {"dopant": "Ti", "codopant": "Nb", "share": 25}, "added_cations_1e14_per_cm2": {"Nb": 1.81, "Ti": 5.44}, "method": "Learned potentials made this structure. NEP89 quenched the two films, and PET-MAD relaxed them, and then, with every mass set to 25 u, melted the middle of the stack at 5000 K, held it at 3200 K for 4.5 ps, cooled it to 1400 K in 9 ps and then to 100 K, and relaxed it. r²SCAN at 500 eV (PAW, Γ point, dipole correction) then relaxed it for up to 12 steps, towards 0.12 eV/Å. Atoms tagged 0 stayed where the potentials put them, and those tagged 2 moved as one body. The undoped stacks' and crystalline oxides' values were calculated beforehand in the DFT code, with the same PAW files. A threshold shift is the vacuum step of a blank, which is the same stack with a layer of HfO₂, less this stack's.", "check_against_measurements": "This method missed its check: for six elements, differences between mean shifts were 0.32 V off, where 0.25 was allowed and predicting no change gives 0.44. That supports a large change's direction, and not its size. The other quantities are unchecked. No measured shift was compared for Nb. Measured with Ti alone, in other stacks: about +0.25 V for 1 nm of its oxide (Maeng et al., Applied Physics Letters 96, 082905, 2010).", "limits": "There is no silicon channel, gate metal or fixed charge, and the layer was put at the interface by hand. The potentials have no explicit long-range electrostatics. PET-MAD's energies favour large dipoles more than r²SCAN's do, so it probably exaggerates differences between layers. The slab's free faces can set its gap. The melt's height is fixed by an assumed volume for each oxide, which the added thickness mostly repeats.", "note": "This is one small glass. Its step scatters from glass to glass by 0.6 to 1.2 V, depending on the layer, so only the mean of many is a prediction. A state's shares are as the DFT code divides it among the atoms, and another division would give other shares.", "zero_of_the_shifts": "The blank only adds HfO₂ to HfO₂, which should shift nothing, yet its vacuum step lies 0.26 ± 0.05 V from that of the stack with no layer, for an unknown cause. So the zero of these shifts is unsure by about that much, and those from the blank were mostly more negative than the measured ones. This layer's mean shift is negative from the blank and positive from the stack with no layer, so the calculation doesn't show which way it moves a threshold.", "threshold_shift_of_all_cells_V": {"mean": -0.107, "standard_error": 0.066, "cells": 125, "mean_from_the_stack_with_no_layer": 0.155}, "r2SCAN": {"vacuum_step_hafnia_less_silica_eV": -1.276, "slab_gap_eV": 3.131, "highest_filled_state_shares": {"O": 0.95, "Si": 0.0, "Hf": 0.04, "Ti": 0.0, "Nb": 0.0}, "lowest_empty_state_shares": {"O": 0.18, "Si": 0.0, "Hf": 0.04, "Ti": 0.78, "Nb": 0.0}, "threshold_shift_V": -0.273, "largest_force_left_eV_per_angstrom": 0.079, "dopants": {"Nb": {"effective_coordination_number": 5.16, "oxygen_bond_angstrom": 1.945, "share_of_its_oxygens_on_Si": 0.18, "share_of_its_oxygens_on_Hf": 0.45}, "Ti": {"effective_coordination_number": 4.59, "oxygen_bond_angstrom": 1.897, "share_of_its_oxygens_on_Si": 0.3, "share_of_its_oxygens_on_Hf": 0.63}}, "Si_O_Si_bridges": 41, "oxygens_on_one_Si": 14, "O_O_bonds": 0}, "structure_from_the_learned_potentials": {"cell_angstrom": [10.5, 10.5, 29.0], "elements": "O O Si O O O O O O O Si O O O Si Si O O Si Si O O Si Si O O Si O Si Si O Si Si Si Si Si O Si Si O Si O Si O O O O O Si O O O O O O Si O O O O O O O Si O O Si O O O O O Hf O O Hf O O O O O Hf Hf Hf O Hf O O O O Hf O O O Hf O O Hf Hf O O O O O O O Hf O O O Hf Hf Hf O O O O O O O O Hf O O O Hf Hf Hf O Hf O Hf O O Hf O O O O Hf Hf Hf O O O O O Ti O O O O Ti O O Ti O O Ti O O O Ti O Ti O O Nb Nb", "tags": "0101110100101101000010010111110001110000000001010000111101111101111110002112122122111122222122111122112112122111211221212211211212222112112212211111111111111111111111111", "positions_angstrom": [[8.918, 8.432, 8.235], [3.355, 1.005, 11.566], [9.775, 1.052, 7.002], [8.153, 10.085, 10.054], [7.558, 5.52, 13.407], [5.747, 0.203, 10.808], [4.837, 8.443, 7.833], [9.711, 7.764, 10.729], [6.283, 1.078, 8.449], [0.777, 1.049, 6.414], [5.343, 8.288, 12.872], [5.702, 6.305, 5.405], [1.34, 0.188, 13.294], [4.808, 6.683, 9.786], [7.134, 6.383, 6.277], [1.292, 9.197, 13.924], [3.78, 4.45, 5.15], [2.109, 9.531, 5.289], [1.842, 8.138, 6.131], [5.511, 2.351, 7.804], [7.28, 4.431, 15.859], [2.535, 3.349, 7.104], [4.111, 5.93, 5.801], [7.842, 3.831, 10.241], [6.579, 3.515, 7.581], [10.025, 6.058, 12.799], [0.638, 0.941, 9.72], [4.035, 5.279, 11.678], [0.277, 7.079, 11.791], [9.426, 9.047, 9.709], [4.159, 5.885, 7.425], [8.142, 3.76, 7.303], [2.794, 3.078, 8.673], [3.18, 1.907, 15.745], [2.484, 4.913, 11.179], [8.96, 4.854, 12.892], [8.94, 2.442, 6.702], [2.239, 0.499, 5.988], [9.228, 8.556, 6.645], [8.087, 7.658, 5.875], [5.133, 6.892, 8.268], [8.111, 5.044, 6.278], [3.501, 2.99, 5.839], [4.367, 2.756, 8.872], [4.866, 2.257, 6.329], [8.815, 2.035, 16.47], [2.849, 6.98, 5.482], [6.508, 4.787, 10.548], [3.508, 9.333, 8.163], [3.264, 0.193, 7.269], [6.653, 6.576, 7.819], [2.259, 8.384, 7.7], [0.409, 9.8, 9.917], [1.495, 6.199, 11.128], [2.129, 3.82, 12.376], [4.218, 10.238, 11.032], [0.204, 7.961, 6.187], [2.426, 4.262, 9.703], [7.479, 2.24, 10.38], [6.06, 7.159, 11.902], [4.12, 8.954, 12.022], [0.975, 8.196, 12.719], [8.663, 4.085, 8.814], [6.986, 0.748, 9.912], [3.486, 9.756, 9.686], [8.87, 4.223, 11.408], [5.434, 5.912, 11.052], [1.894, 1.746, 9.038], [10.37, 5.029, 18.354], [9.102, 10.183, 6.392], [2.8, 1.732, 5.057], [9.939, 0.973, 8.622], [10.277, 7.994, 23.517], [3.134, 2.282, 18.371], [8.534, 10.407, 20.261], [6.776, 2.746, 23.519], [2.542, 7.702, 17.154], [1.529, 4.04, 23.891], [3.276, 1.271, 22.129], [4.978, 10.406, 20.291], [10.275, 9.246, 21.933], [3.277, 2.745, 23.517], [3.225, 4.258, 14.19], [10.199, 8.999, 19.683], [8.605, 5.067, 20.32], [6.774, 3.562, 19.822], [8.527, 1.601, 23.943], [3.276, 6.522, 22.131], [6.778, 6.521, 22.131], [8.525, 9.29, 23.891], [8.527, 5.409, 22.418], [6.859, 5.009, 18.428], [10.278, 6.524, 22.127], [1.526, 1.599, 23.941], [1.645, 9.507, 16.662], [5.115, 4.585, 14.164], [3.04, 2.085, 14.081], [10.318, 3.63, 19.85], [3.277, 7.995, 23.518], [5.026, 1.599, 23.943], [1.529, 10.43, 20.314], [10.307, 7.434, 18.278], [10.276, 1.272, 22.13], [4.973, 2.601, 19.963], [4.87, 7.832, 19.646], [5.027, 6.849, 23.943], [5.155, 6.2, 18.491], [6.776, 9.245, 21.934], [10.276, 3.996, 21.937], [6.918, 7.479, 18.253], [6.907, 9.054, 19.758], [8.611, 1.159, 18.264], [6.778, 7.994, 23.518], [7.6, 10.317, 15.625], [2.581, 6.057, 14.782], [5.022, 4.04, 23.892], [8.523, 4.041, 23.893], [0.444, 10.14, 18.133], [6.777, 1.272, 22.131], [3.147, 10.246, 18.293], [8.529, 6.849, 23.943], [5.026, 0.159, 22.418], [5.37, 9.157, 15.941], [1.591, 2.609, 20.223], [3.276, 3.995, 21.933], [3.265, 3.802, 19.818], [4.904, 1.109, 18.472], [1.525, 0.16, 22.416], [5.02, 5.087, 20.253], [5.026, 5.41, 22.419], [5.026, 9.289, 23.891], [8.525, 0.16, 22.418], [6.776, 3.994, 21.935], [3.155, 5.411, 18.457], [3.297, 9.047, 19.887], [1.525, 9.29, 23.889], [8.56, 7.759, 20.138], [1.638, 7.813, 19.838], [3.277, 9.244, 21.934], [10.277, 2.745, 23.519], [8.623, 6.278, 18.746], [1.526, 5.41, 22.419], [1.525, 6.849, 23.943], [7.47, 7.285, 15.636], [0.317, 9.164, 15.219], [6.753, 1.901, 14.371], [6.102, 9.624, 13.414], [1.409, 6.3, 18.717], [3.069, 3.509, 16.02], [0.583, 1.646, 11.176], [4.956, 7.32, 14.116], [4.641, 1.244, 16.161], [6.019, 0.277, 14.857], [10.5, 2.052, 18.472], [6.742, 2.041, 18.294], [1.949, 1.638, 12.455], [1.473, 5.176, 20.277], [2.725, 8.919, 14.757], [8.068, 2.904, 15.146], [6.116, 9.995, 18.155], [8.475, 9.533, 18.039], [9.288, 3.674, 13.961], [3.563, 7.316, 15.535], [4.972, 6.294, 16.445], [1.619, 1.213, 18.84], [8.557, 2.573, 19.883], [1.977, 0.975, 16.302], [6.417, 5.764, 14.904], [7.05, 8.836, 16.648]]}, "structure_after_r2SCAN": {"cell_angstrom": [10.5, 10.5, 29.0], "elements": "O O Si O O O O O O O Si O O O Si Si O O Si Si O O Si Si O O Si O Si Si O Si Si Si Si Si O Si Si O Si O Si O O O O O Si O O O O O O Si O O O O O O O Si O O Si O O O O O Hf O O Hf O O O O O Hf Hf Hf O Hf O O O O Hf O O O Hf O O Hf Hf O O O O O O O Hf O O O Hf Hf Hf O O O O O O O O Hf O O O Hf Hf Hf O Hf O Hf O O Hf O O O O Hf Hf Hf O O O O O Ti O O O O Ti O O Ti O O Ti O O O Ti O Ti O O Nb Nb", "tags": "0101110100101101000010010111110001110000000001010000111101111101111110002112122122111122222122111122112112122111211221212211211212222112112212211111111111111111111111111", "positions_angstrom": [[8.918, 8.432, 8.235], [3.348, 0.928, 11.602], [9.775, 1.052, 7.002], [8.154, 10.069, 10.051], [7.513, 5.436, 13.42], [5.738, 0.178, 10.792], [4.837, 8.443, 7.833], [9.723, 7.756, 10.744], [6.283, 1.078, 8.449], [0.777, 1.049, 6.414], [5.376, 8.197, 12.85], [5.702, 6.305, 5.405], [1.317, 0.134, 13.374], [4.807, 6.663, 9.783], [7.134, 6.383, 6.277], [1.245, 9.144, 14.009], [3.78, 4.45, 5.15], [2.109, 9.531, 5.289], [1.842, 8.138, 6.131], [5.511, 2.351, 7.804], [7.299, 4.336, 15.873], [2.535, 3.349, 7.104], [4.111, 5.93, 5.801], [7.839, 3.805, 10.234], [6.579, 3.515, 7.581], [9.966, 6.045, 12.821], [0.647, 0.925, 9.716], [4.031, 5.227, 11.667], [0.254, 7.052, 11.829], [9.43, 9.032, 9.713], [4.159, 5.885, 7.425], [8.142, 3.76, 7.303], [2.794, 3.078, 8.673], [3.193, 1.795, 15.775], [2.472, 4.867, 11.21], [8.935, 4.811, 12.905], [8.94, 2.442, 6.702], [2.239, 0.499, 5.988], [9.228, 8.556, 6.645], [8.087, 7.658, 5.875], [5.133, 6.892, 8.268], [8.111, 5.044, 6.278], [3.501, 2.99, 5.839], [4.367, 2.756, 8.872], [4.866, 2.257, 6.329], [8.891, 1.924, 16.466], [2.849, 6.98, 5.482], [6.486, 4.726, 10.514], [3.508, 9.333, 8.163], [3.264, 0.193, 7.269], [6.653, 6.576, 7.819], [2.259, 8.384, 7.7], [0.414, 9.783, 9.895], [1.478, 6.152, 11.198], [2.13, 3.763, 12.405], [4.225, 10.182, 11.04], [0.204, 7.961, 6.187], [2.408, 4.248, 9.717], [7.492, 2.212, 10.379], [6.076, 7.069, 11.887], [4.145, 8.899, 12.034], [0.935, 8.152, 12.792], [8.663, 4.085, 8.814], [6.985, 0.728, 9.908], [3.477, 9.724, 9.695], [8.852, 4.198, 11.414], [5.423, 5.85, 11.026], [1.899, 1.742, 9.044], [10.572, 5.08, 18.367], [9.102, 10.183, 6.392], [2.8, 1.732, 5.057], [9.939, 0.973, 8.622], [10.47, 7.904, 23.557], [3.252, 2.217, 18.401], [8.763, 10.334, 20.282], [6.969, 2.656, 23.56], [2.519, 7.577, 17.2], [1.722, 3.95, 23.932], [3.47, 1.181, 22.17], [5.171, 10.332, 20.322], [10.468, 9.156, 21.974], [3.47, 2.655, 23.558], [3.175, 4.162, 14.246], [10.413, 8.941, 19.834], [8.834, 5.045, 20.347], [6.935, 3.434, 19.859], [8.72, 1.511, 23.984], [3.47, 6.432, 22.172], [6.971, 6.431, 22.172], [8.718, 9.2, 23.932], [8.72, 5.319, 22.459], [7.042, 4.906, 18.486], [10.47, 6.434, 22.168], [1.718, 1.509, 23.982], [1.56, 9.394, 16.786], [5.053, 4.525, 14.292], [3.101, 1.977, 14.104], [10.521, 3.652, 19.865], [3.47, 7.905, 23.559], [5.219, 1.509, 23.983], [1.668, 10.342, 20.371], [10.467, 7.504, 18.314], [10.469, 1.182, 22.171], [5.123, 2.517, 19.924], [5.0, 7.688, 19.744], [5.22, 6.759, 23.984], [5.339, 6.114, 18.56], [6.969, 9.155, 21.975], [10.469, 3.906, 21.977], [7.067, 7.409, 18.286], [7.057, 9.059, 19.735], [8.904, 1.114, 18.292], [6.971, 7.904, 23.559], [7.628, 10.167, 15.553], [2.591, 5.984, 14.828], [5.215, 3.95, 23.932], [8.716, 3.951, 23.934], [0.352, 10.209, 18.239], [6.97, 1.182, 22.172], [3.146, 10.172, 18.345], [8.722, 6.759, 23.984], [5.22, 0.069, 22.459], [5.342, 9.205, 15.764], [1.754, 2.535, 20.313], [3.469, 3.905, 21.974], [3.436, 3.736, 19.86], [5.014, 1.017, 18.402], [1.718, 0.069, 22.456], [5.21, 4.973, 20.305], [5.219, 5.319, 22.46], [5.219, 9.199, 23.932], [8.718, 0.07, 22.459], [6.969, 3.904, 21.976], [3.348, 5.343, 18.509], [3.513, 8.992, 19.93], [1.718, 9.2, 23.93], [8.711, 7.749, 20.153], [1.835, 7.759, 19.888], [3.47, 9.154, 21.975], [10.47, 2.655, 23.56], [8.796, 6.274, 18.783], [1.719, 5.32, 22.46], [1.718, 6.759, 23.984], [7.42, 7.217, 15.663], [0.266, 9.119, 15.304], [6.826, 1.848, 14.356], [6.234, 9.506, 13.299], [1.607, 6.301, 18.702], [2.947, 3.388, 16.045], [0.603, 1.584, 11.196], [4.946, 7.254, 14.104], [4.691, 1.249, 16.229], [6.107, 0.159, 14.736], [10.75, 2.171, 18.417], [6.921, 1.755, 18.41], [1.945, 1.556, 12.496], [1.66, 5.11, 20.303], [2.661, 8.822, 14.843], [8.122, 2.82, 15.152], [5.856, 9.658, 18.128], [8.269, 9.62, 18.012], [9.31, 3.639, 13.961], [3.572, 7.246, 15.547], [5.026, 6.34, 16.521], [1.752, 1.198, 18.928], [8.775, 2.546, 19.866], [2.034, 0.797, 16.313], [6.422, 5.681, 14.951], [6.946, 8.786, 16.656]]}, "run_times": ["melt and quench of 2 cells with the learned potential PET-MAD, 64 runs (169 atoms): 2,472 to 5,498 s each on 4 vCPUs (AMD EPYC, Intel Xeon).", "r²SCAN relaxation, 127 runs (169 atoms): 113 to 826 s each on 16 vCPUs (AMD EPYC, Intel Xeon).", "HSE06 single point, 4 runs (169 atoms): 507 to 950 s each on 16 vCPUs (AMD EPYC, Intel Xeon)."]}